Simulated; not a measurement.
{"formula": "Ca2CdBiSb", "space_group": "Cmc2_1", "property": "refractive index and optical absorption", "method": {"name": "r²SCAN+rVV10 by independent particles, moved to HSE06's gap, without excitons, local fields, phonons or spin–orbit coupling", "program": "dft", "known_error": "In our test on PbTe, whose gap spin–orbit coupling nearly closes, this method falsely made it a solar cell of 28% efficiency."}, "notes": ["If p, d or f levels of Bi and Sb form a band edge, spin–orbit coupling mixes them, which can shrink the spread between polarisations.", "The onsets share the error of HSE06's gap. In our tests on 56 compounds of Tl, Pb or Bi, HSE06 without spin–orbit coupling missed the measured gap by 0.5 eV on average, and was usually too wide.", "The remaining notes are on the crystal's structure and ground state.", "Without spin–orbit coupling, the gap in r²SCAN+rVV10 of a compound of Pb, Bi or Po can be far wider than the real one, as it is in PbTe and Bi₂Te₃.", "With spin–orbit coupling a gap in r²SCAN+rVV10 is usually too narrow, so it needn't be nearer the real one than the gap without."], "caution": "Some of these results are doubtful; see the notes after them.", "structure": {"cell": {"a": 4.665, "b": 17.66, "c": 7.269}, "sites": [["Ca", "4a", 0, 0.0205, 0], ["Ca", "4a", 0, 0.1947, 0.3045], ["Cd", "4a", 0, 0.4025, 0.1709], ["Bi", "4a", 0, 0.1799, 0.7941], ["Sb", "4a", 0, 0.4335, 0.7787]], "relaxed_in": "r²SCAN+rVV10", "starting_structure": "a calculated one from the Open Quantum Materials Database"}, "values": {"refractive_index_at_long_wavelengths": 3.52, "electronic_permittivity": 12.4, "refractive_index_at_589_nm": 4.49, "refractive_index_at_589_nm_by_polarisation": {"along a": 4.54, "along b": 4.68, "along c": 4.23}, "birefringence_at_long_wavelengths": 0.166, "birefringence_at_589_nm": 0.448, "abbe_number": null, "onset_of_direct_absorption_at_1_per_μm_eV": 0.93, "onset_above_band_gap_eV": 0.36, "onset_of_direct_absorption_at_10_per_μm_eV": 1.95, "direct_absorption_at_589_nm_per_μm": 14, "efficiency_of_an_ideal_solar_cell_0.5_μm_thick_by_direct_absorption_percent": 14.0}, "ground_state": {"method": "r²SCAN+rVV10", "program": "dft", "energy_above_hull_meV_per_atom": 0, "magnetic_order": "none"}, "notes_on_the_results": {"notes": ["Spin–orbit coupling takes much of HSE06's gap, so this spectrum, which lacks it, may be far from the real one.", "Every transition is moved up by 0.17 eV, which makes the least direct gap 0.64 eV, as in HSE06. The band gap in HSE06 is 0.57 eV, and without phonons nothing is absorbed between the two.", "The transition across r²SCAN+rVV10's least direct gap, at Γ, is allowed: its Kane energy 2|p|²/m is 1.78 eV, as a mean over polarisations (0.00 along a, 0.00 along b and 5.3 along c).", "Some polarisation reaches 1 per μm at 0.68 eV, and at 1.44 eV all of them do, a spread of 0.76 eV. By axis, it is first reached at 1.44 eV along a, 0.93 eV along b and 0.68 eV along c.", "Up to 8 eV, the mean ε₂, smoothed by 0.1 eV, has a peak of 23 at 3.0 eV.", "Light of 589 nm lies above the direct gap, so the index there is the real part of a complex one, which we haven't tested and which can change fast with the wavelength. The mean index rises by 0.5520 from 656 to 486 nm, for an Abbe number of 6.3, which doesn't count, since the crystal absorbs at or near those wavelengths.", "Sunlight (AM1.5G) offers 64.0 mA/cm² above the band gap of 0.57 eV, of which a film 500 nm thick on a mirror, with no reflection at its front, absorbs 51.6 by direct transitions. With only the radiative loss of a perfect absorber with that gap, a film's efficiency would be 14.0%.", "Spin–orbit coupling, which is left out, narrows the least direct gap by 0.41 eV, and may move the onsets by as much. A solar cell's efficiency could be far from this one.", "Spin–orbit coupling may invert these bands, which would make this spectrum's edge false."]}, "run_times": {"this_property": ["HSE06 single point with band energies (10 atoms, 48 k-points, bands at 1 k-point): 25 s on 16 vCPUs (Intel Xeon).", "r²SCAN+rVV10 single point with independent-particle optics (10 atoms, 144 k-points, 143 bands, k·p interpolation between the k-points): 2.4 min on 4 vCPUs (Intel Xeon).", "r²SCAN+rVV10 single point with independent-particle optics (10 atoms, 144 k-points, 1 k-point for the optics, 34 empty bands): 84 s on 4 vCPUs (Intel Xeon).", "Together these used 22 vCPU-minutes."]}}